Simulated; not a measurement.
{"formula": "Fe3CoAl4", "space_group": "P4/mmm", "property": "phonon-limited electrical resistivity", "method": {"name": "An attempt at harmonic phonons and their coupling to the electrons by linear response in r²SCAN, without spin–orbit coupling, and then at the Boltzmann equation, whose result our own script scales to the converged plasma energy", "program": "dft", "known_error": "In our tests it gave 0.35 to 1.6 times the measured resistivities of 37 compounds, and typically 0.85 times."}, "notes": ["The DFT code relaxed the crystal again in r²SCAN, where its volume is 6.8% smaller, its cell's proportions change by 16% and its atoms move by up to 0.16 Å. Linear response gave its harmonic phonons and their coupling to the electrons, on a mesh that stands for a supercell 11 Å wide. The electrons' smearing of 0.4 eV, with which the phonons were calculated, can hide a weak charge-density wave. For the sums over the Fermi surface, the phonons and their coupling were interpolated onto a much denser mesh.", "Spin fluctuations are left out, and if they are strong here they would add to the resistivity.", "The remaining notes are on the crystal's structure and ground state.", "r²SCAN puts the magnetic metals Cr, Fe and Co too low in energy beside many of their compounds, so one that has been made can seem unstable, most of all where that element is among its competing phases.", "r²SCAN can give a metal moments that are too large, or that the real one lacks, and can choose the wrong order."], "caution": "The crystal's structure or ground state is in some doubt; see the notes after the results.", "values": {"resistivity_300K_microohm_cm": null}, "structure": {"cell": {"a": 2.761, "c": 12.864}, "sites": [["Fe", "1a", 0, 0, 0], ["Fe", "2g", 0, 0, 0.2579], ["Co", "1b", 0, 0, 0.5], ["Al", "2h", 0.5, 0.5, 0.1291], ["Al", "2h", 0.5, 0.5, 0.3861]], "relaxed_in": "r²SCAN", "starting_structure": "a calculated one from the Alexandria database"}, "ground_state": {"method": "r²SCAN", "program": "dft", "energy_above_hull_meV_per_atom": 15, "magnetic_order": "antiferromagnetic"}, "notes_on_the_results": {"notes": ["No value is given. The ground state has moments, which a run in PBEsol didn't keep, and this calculation is of the crystal without them.", "r²SCAN relaxes it to a rather different crystal. The run for the linear response has 5.1 times as many states at the Fermi level as the ground state's, so its coupling could be that of another state. Relaxed again, its volume is 6.8% smaller, its cell's proportions change by 16% and its atoms move by up to 0.16 Å. The run's numbers follow all the same. They may be far off.", "By the Boltzmann equation, phonons give a perfect crystal 16.4 μΩ cm at 300 K, as the inverse of its mean conductivity. It is 14.0 in the plane of a and b, and 25.3 along c.", "Carriers, in r²SCAN: a plasma energy of 5.00 eV, 1.17 states per eV per atom at the Fermi level, and a root mean square speed of 0.31 × 10⁶ m/s. The plasma energy is a root mean square over directions. It is 5.38 in the plane of a and b, and 4.13 along c. The density of states is averaged over much less than 0.1 eV, and a mean over that range differs from it.", "Scattering: λ = 0.34, and λ_tr = 0.40 with each collision counted by how much it turns the current. Half of λ_tr comes from phonons under 22.3 meV. The lifetime, by Drude's formula, is 11.9 fs.", "In μΩ cm, the resistivity is 1207 λ_tr over the square of the plasma energy in eV, times 0.92 for how fully 300 K excites the phonons, and times 0.92 for the rest: the current favours the states that scatter least, and the bands change within kT of the Fermi level. With only the temperature and the phonons' excitation changed, as in Ziman's formula, it rises by 0.384% per K at 300 K, and falls to 1.84 μΩ cm at 77 K, where that formula errs high. Half of the resistivity at 77 K comes from phonons under 20.1 meV.", "The mean free path, weighted by the current, is 5.13 nm. A square wire 8 nm wide along a, the best of three directions at right angles, would have 19.1 μΩ cm, if its walls scatter every electron diffusely. Wires in other directions may differ: in our two tests on cubic metals, they gave up to 7% more in NiAl, and about twice as much in ReO₃.", "By Drude's formula, the resistivity is scaled from the plasma energy on the Fermi surface's mesh to the converged one. The mean free path isn't scaled, and its change with the mesh isn't given. With an eighth of the points on the mesh for the Fermi surface, the resistivity comes out within 1%, and changes by up to 3% along single directions, and the wire's differs by 1%. The full mesh's density of states is within 3% of the converged one. The phonons' own mesh wasn't refined. At q = (0, 0, 0.5), q = (0.5, 0, 0.5) and q = (0.5, 0.5, 0.5) in the reciprocal axes of the cell that is given, where a distortion would double the primitive cell, the phonons are merely interpolated, so an instability there could be missed.", "The remaining notes are on the crystal's structure and ground state.", "Against the structure on which the magnetic orders were first compared, the lowest one's relaxation strains the crystal by up to 6.5% and shifts atoms by up to 0.07 Å."]}, "run_times": {"this_property": ["r²SCAN single point, 2 runs (8 atoms): 4 s (98 k-points) and 12 s (864 k-points) on 4 vCPUs.", "r²SCAN relaxation, 2 runs (8 atoms, 392 k-points): 8 s (2 steps) and 9 s (7 steps) on 4 vCPUs.", "r²SCAN DFPT electron–phonon coupling with its ground state, Boltzmann resistivity and Eliashberg equations (8 atoms, 432 k-points, 16-point q-mesh, 8,192-point fine k- and q-mesh): 13 min on 60 vCPUs (Intel Xeon).", "Together these used 13 vCPU-hours."]}}